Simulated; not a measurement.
{"series": "Ir(acac)(CO)2* → Ir(acac)(CO)* + CO* (acac is acetylacetonate, C5H7O2) on IrSi(011)", "what_changes": "the layer that covers the face", "about": "These values are gathered from the members' own records, and the series may have further members that aren't given here. A pair of members is compared in the methods that have both. The methods disagree on it if two put it in opposite orders, each by more than any stated margin, and it's otherwise too close to tell if one is within that margin. Signs are counted likewise. A percentage is null where the mean size is within the margin. Agreement between methods doesn't show that they're right.", "quantities": [{"quantity": "the top above the free molecule, in eV", "methods_and_checks": ["Plane-wave PAW DFT. rev-vdW-DF2 made the structures and vibrations, from starts that learned potentials proposed, and r²SCAN+rVV10, optB88-vdW and RPBE are single points on those structures. optB88-vdW is close kin to rev-vdW-DF2, so their agreement shows little. RPBE has no dispersion, so it binds large fragments too weakly, to the slab and to each other. A star marks what is adsorbed. Energies are electronic, with no zero-point energy unless they say so. PET-MAD ran with D3 dispersion. A covered cell keeps its whole layer, and no barrier to getting through that is counted. Against 15 barriers of small molecules on Ru, Rh, Ir and NiAl, derived from measurements (three are those of functionals that match molecular beams, one of them RPBE), the mean absolute error was 0.41 eV (46% of the mean size) in rev-vdW-DF2, 0.50 (55%) in r²SCAN+rVV10, 0.35 (39%) in optB88-vdW and 0.16 (18%) in RPBE. On average rev-vdW-DF2 put the 7 from the gas 0.56 eV (77%) too low, the 5 splittings on the surface 0.29 eV (31%) too low and the 3 recombinations 0.28 eV (22%) too high. In rev-vdW-DF2, 29 differences between them of over 0.2 eV (0.87 on average) were 58% off, and 86% had the right sign. So rev-vdW-DF2 missed our pass mark (0.2 eV and 25%, with differences under 50% off and 85% right in sign). RPBE met it. Trends between faces are barely tested. No measured case had a halogen, a precursor or a large ligand, or was on Mo or a silicide. That check is of clean faces. Among spectators only two values were checked, water's binding among O on Ru and CO's barrier to burning among O on Rh (with 0.44 of a layer, against the measured 0.5), and the mean absolute error was 0.18 eV (20% of the mean size) in rev-vdW-DF2, 0.33 (37%) in r²SCAN+rVV10, 0.18 (21%) in optB88-vdW and 0.27 (30%) in RPBE. These are too few for a pass."], "members": [{"member": "none", "rev-vdW-DF2": -2.3, "r²SCAN+rVV10": -2.72, "optB88-vdW": -2.31, "RPBE": -0.57}, {"member": "Cl*, 10 in the cell, or 6.4 a nm²", "note": "Its own record lists doubts. ", "rev-vdW-DF2": -0.94, "r²SCAN+rVV10": -1.28, "optB88-vdW": -1.08, "RPBE": 2.11}], "agreement": {"margin": 0.05, "all methods but RPBE": {"on_each_member's_sign": {"agree": 2, "disagree": 0}, "on_each_pair's_order": {"agree": 1, "disagree": 0}}, "all methods": {"on_each_member's_sign": {"agree": 1, "disagree": 1}, "on_each_pair's_order": {"agree": 1, "disagree": 0}}, "r²SCAN+rVV10 against rev-vdW-DF2": {"on_each_member's_sign": {"agree": 2, "disagree": 0}, "on_each_pair's_order": {"agree": 1, "disagree": 0}, "mean_difference": -0.38, "mean_absolute_difference_as_percent_of_the_mean_size": 23.5, "mean_absolute_difference_in_changes_between_members_as_percent_of_their_mean_size": 5.9}, "optB88-vdW against rev-vdW-DF2": {"on_each_member's_sign": {"agree": 2, "disagree": 0}, "on_each_pair's_order": {"agree": 1, "disagree": 0}, "mean_difference": -0.075, "mean_absolute_difference_as_percent_of_the_mean_size": 4.6, "mean_absolute_difference_in_changes_between_members_as_percent_of_their_mean_size": 9.6}, "RPBE against rev-vdW-DF2": {"on_each_member's_sign": {"agree": 1, "disagree": 1}, "on_each_pair's_order": {"agree": 1, "disagree": 0}, "mean_difference": 2.39, "mean_absolute_difference_as_percent_of_the_mean_size": 147.5, "mean_absolute_difference_in_changes_between_members_as_percent_of_their_mean_size": 97.1}}}]}